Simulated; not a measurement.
{"formula": "FeTeSe", "space_group": "P2/m", "property": "magnetic moments under pressure", "method": {"name": "r²SCAN, from cells of slightly less and more volume with the shape and atoms relaxed, at 0 K", "program": "dft", "known_error": "In our tests of r²SCAN on three strongly magnetic metals, the net moment's fall with pressure was within 12% of the measured one in two of them, but three times too small in YFe₂, and in 29 crystals whose d ln m/d ln V was 1 or more, another meta-GGA found no magnetic order in half, and typically differed by a factor of two in the rest."}, "notes": ["The values leave out spin–orbit coupling.", "The remaining notes are on the crystal's structure and ground state.", "Without a U, r²SCAN can turn an insulating sulfide or selenide with moments into a metal, as r²SCAN did GaV₄S₈ in our tests, though most such metals had no gap in HSE06 either.", "r²SCAN can give a metal moments that are too large, or that the real one lacks, and can choose the wrong order."], "structure": {"cell": {"a": 5.676, "b": 3.718, "c": 6.671, "beta": 101.2}, "sites": [["Fe", "1a", 0, 0, 0], ["Fe", "1h", 0.5, 0.5, 0.5], ["Te", "2m", 0.2131, 0, 0.6437], ["Se", "2n", 0.2678, 0.5, 0.1517]], "relaxed_in": "r²SCAN", "starting_structure": "a calculated one from the Open Quantum Materials Database"}, "values": {"log_moment_slope_with_log_volume": 0.55, "hydrostatic_bulk_modulus_GPa": 43.9}, "ground_state": {"method": "r²SCAN", "program": "dft", "energy_above_hull_meV_per_atom": 119, "magnetic_order": "ferrimagnetic"}, "notes_on_the_results": {"notes": ["With 2% less and more volume (steps of 0.02 in ln V), and the shape and atoms relaxed, in the same magnetic order, the pressure changes by +0.88 and −0.88 GPa, which is a bulk modulus of 43.9 GPa. Each 1% of volume changes a by 0.32%, b by 0.30% and c by 0.47%, and the angles too.", "The integral of the spin density's size, which is 1.23 μB per atom, changes by −1.15% when squeezed and by +1.05% when stretched, so d ln m/d ln V is 0.55. The net moment changes by +0.014 and −0.005 μB per formula unit."]}, "run_times": {"this_property": ["r²SCAN relaxation in a fixed cell, 9 runs (6 atoms, 648 k-points, spin-polarised): from 35 s (2 steps) to 91 s (3 steps) on 16 vCPUs (Intel Xeon), summing to 8.3 min."]}}